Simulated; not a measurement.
{"film": "amorphous In–Zn oxide (In:Zn = 1:1)", "defect": "one added H", "method": "Plane-wave PAW DFT in VASP 6.6.1, with the potentials In_d, Ga_d_GW, Zn, O and H, at 450 eV, in a periodic amorphous cell of about 72 metal atoms, made self-consistent at the one k-point (¼, ¼, ¼). Each run begins with a rough one in PBEsol, which in a charged cell gives a BRMIX warning, as it starts from neutral atoms. Every run is a single point at a structure that r²SCAN relaxed in our DFT code, in a cell that a learned potential had quenched. A defect's structure is a minimum from a search about one site. It needn't be the lowest there, nor its charge the stable one. The cell has one defect for about 100 O, and a uniform background cancels any charge. Its O are matched to the perfect film's by the least movement, which also names any vacant site, and a distance from the defect is from the nearest of that site and its H. r²SCAN and LAK are meta-GGAs, and HSE06 is a screened hybrid. A shift is a core electron's binding energy, as XPS sees it, less its element's mean in the perfect cell. An initial-state shift has no hole, and is that of the depth of r²SCAN's 1s level, for the metals too. A shift with the hole comes from the cost in total energy of taking an electron from one atom's O 1s, In 3d, Ga 2p or Zn 2p shell and out of the cell, while the valence electrons relax, without spin, and the atoms and the other core electrons are held. That cost less the 1s level's depth is set against its mean over eight O, or two atoms of that metal, drawn at random from the perfect cell, and the difference is added to the initial-state shift. A defect's cell is aligned with the perfect one on the levels of the half of the atoms that lie furthest from the defect. The atoms described are any hydroxyl's O, the nearest metal to any H on metal and, where electrons are trapped, the nearby metal or pair of metals whose spheres gain most s electrons in r²SCAN. Beside an H, those must also match the metals that hold the electrons in our DFT code. If that leaves no O or no metal, the most changed one is added, which is that within 4 Å whose 1s level the defect moves most, up or down. In, Ga and Zn count as bonded to O within 2.65, 2.35 and 2.5 Å, and to H within 2.45, 2.2 and 2.25, and H to O within 1.3.", "film's_making": "The film is modelled by 7 cubic, periodic and stoichiometric cells of 162 atoms, with no surface and no hydrogen of their own. A learned potential cooled each from a melt, at 10 K/ps from 1,900 to 700 K, at no pressure. 5 more of this film's cells were dropped for beginning to crystallise. r²SCAN relaxed the cells to zero pressure, though a cube keeps a shear stress of about 1 GPa, and aged them: it put a vacancy (neutral, and +2) or a proton at each O, or a hydride beside each metal atom, relaxed, undid that and relaxed again, and kept any form that was over 0.04 eV lower with no O–O or metal–metal bond. A wider search can still find lower ones. A sputtered or ALD film isn't made so, and its structure may differ.", "known_errors": "An initial-state shift can have the wrong sign beside a defect: in our first 450 or so defects, r²SCAN's hole added 0.4 to 1.0 eV at a hydroxyl, and took 0.3 to 1.0 eV from a metal with trapped electrons, 0.2 ± 0.1 from a hydride's metal and 0.1 ± 0.2 from an O beside a vacancy. Beside a charged defect that was alone, with no free carriers, the shifts would be roughly 0.2 eV higher for each positive charge and lower for each negative one, which can be 100% of them, and that isn't added. The few drawn atoms leave the zero of the shifts with a hole unsure by about 0.04 eV, or 8% of a shift of 0.5 eV. In five defects' cells, a cutoff of 600 eV or four k-points moved r²SCAN's shifts by at most 0.01 eV, or 2% of their mean size. Between gases, such shifts were within about 5% of those of PySCF with all electrons, though each metal had only two or three gases. No larger cell was tried, and no second code has repeated a film.", "lab_check": "Against hydroxyls' measured O 1s shifts in eight crystalline hydroxides and oxyhydroxides, r²SCAN's were 14% (0.16 eV) off on average, mostly too small, which passes our bar of 25%. LAK's and HSE06's were 12% off. In amorphous InGaZnO₄, ZnGa₂O₄ and ZnAl₂O₄, seven separations of O 1s from a metal's line, less the same in that metal's own oxide, were 92% (0.23 eV) off in r²SCAN, which misses that bar, though the sources themselves scatter by 0.1 to 0.3 eV. The shifts of metal–metal bonds in GaSe and InSe had the right sign and were 33% too small, but are too few for a test. No shift at a vacancy or a hydride was checked.", "series": "XPS shifts: added H atoms in amorphous In–Zn oxide (In:Zn = 1:1)", "cell": {"name": "cell 6, site 132", "atoms_with_no_defect": "In36 Zn36 O90", "side_Å": 12.78, "film's_density_g/cm³": 6.32}, "charge": "+1", "hydrogen_is": "a hydroxyl", "atoms_within_4_Å_of_the_defect_or_described_below,_by_their_numbers_in_this_cell,_xyz_in_Å": "H 162: 0.00 0.00 0.00; O 109: 0.66 0.44 0.56; O 95: -1.50 -0.81 -0.92; Zn 51: 0.00 -0.80 -2.32; Zn 63: -1.58 -1.75 0.79; Zn 45: 0.51 -0.34 2.46; O 132: 0.31 -2.22 1.36; In 20: -2.01 1.29 -1.29; In 30: 0.29 2.51 1.11; O 110: -1.84 2.15 0.62; O 117: -0.36 1.06 -2.68; Zn 52: 2.79 0.61 0.54; Zn 38: 1.57 -2.47 -0.09; O 150: 1.46 -2.02 -1.93; O 102: -2.24 -0.54 2.22; Zn 71: 1.37 1.95 -2.27; O 83: 2.90 0.98 -1.57; O 125: 0.72 3.26 -0.94; O 120: -0.24 1.72 3.07; O 135: 2.51 -0.24 2.49; O 127: 3.41 -1.32 0.09; O 121: 2.45 2.56 1.19; In 17: -2.39 1.56 2.65", "about_this_form": ["The film doesn't go back once this defect is undone, so its changes include a lasting rearrangement."], "atoms": [{"line": "O 1s of atom 109", "is": "a hydroxyl's O", "neighbours_(and_how_many_O_each_metal_has)": "Zn at 2.06 Å (5 O), Zn at 2.14 Å (6 O), In at 2.18 Å (6 O); H at 0.972 Å", "from_the_defect_Å": 0.97, "in_the_perfect_film": "Zn at 1.93 Å (4 O), Zn at 2.05 Å (5 O), Zn at 2.05 Å (6 O), In at 2.12 Å (6 O)", "moved_from_there_Å": 0.09, "initial-state_shift_in_r²SCAN_eV": 0.88, "of_which_the_change_from_the_perfect_film_eV": 1.22, "shift_with_the_hole_eV": {"r²SCAN": 1.67, "LAK": 1.85, "HSE06": 1.68}}, {"line": "Zn 2p of atom 38", "is": "the most changed metal within 4 Å", "neighbours": "O at 1.90, 1.94, 2.03 and 2.18 Å; nearest metal In at 2.77 Å", "from_the_defect_Å": 2.93, "in_the_perfect_film": "O at 1.93, 1.93, 2.04 and 2.08 Å; nearest metal Zn at 2.66 Å", "moved_from_there_Å": 1.72, "initial-state_shift_in_r²SCAN_eV": 0.95, "of_which_the_change_from_the_perfect_film_eV": 0.72, "shift_with_the_hole_eV": {"r²SCAN": 0.87, "LAK": 0.86, "HSE06": 0.9}}], "other_atoms_within_4_Å": {"columns": "the atom (and its neighbours), its distance from the defect in Å, its initial-state shift in r²SCAN, and the change in that from the perfect film, in eV", "rows": ["O 95 (In2Zn2) 1.94 0.29 0.28", "Zn 51 (4 O) 2.45 0.40 0.15", "Zn 63 (4 O) 2.49 0.03 0.14", "Zn 45 (5 O) 2.54 -0.05 0.15", "O 132 (InZn3) 2.62 0.62 0.36", "In 20 (5 O) 2.72 0.12 0.12", "In 30 (6 O) 2.76 -0.12 0.14", "O 110 (In3Zn) 2.90 0.17 0.05", "O 117 (In2Zn2) 2.90 0.46 0.27", "Zn 52 (6 O) 2.90 -0.23 0.26", "O 150 (InZn3) 3.15 0.80 0.29", "O 102 (InZn3) 3.20 -0.16 0.02", "Zn 71 (4 O) 3.29 0.22 0.12", "O 83 (In2Zn2) 3.44 0.34 0.27", "O 125 (In2Zn2) 3.47 0.47 0.09", "O 120 (In3Zn2) 3.52 -0.06 -0.06", "O 135 (InZn3) 3.55 0.02 0.31", "O 127 (In3Zn2, was In3Zn) 3.66 0.28 0.42", "O 121 (In2Zn2) 3.74 0.08 0.21", "In 17 (6 O) 3.89 -0.29 -0.05"]}, "initial-state_shifts_in_r²SCAN_of_the_cell's_89_O_other_than_a_hydroxyl's": {"mean_change_from_the_perfect_film_of_the_12_within_4_Å_eV": 0.21, "greatest_eV": {"here": 0.8, "at_the_same_sites_in_the_perfect_film": 0.5}, "number_over_+0.8_eV": {"here": 0, "at_the_same_sites_in_the_perfect_film": 0}}, "rough_addition_to_the_shifts_beside_the_defect_if_it_were_alone,_with_no_background_or_free_carriers,_as_a_point_charge_in_the_film's_calculated_static_permittivity_eV": 0.18, "mean_seconds_for_one_hole_on_16_vCPUs,_with_the_last_two_starting_from_r²SCAN's_orbitals": {"the start in PBEsol": 216, "r²SCAN": 401, "LAK": 540, "HSE06": 2108}, "run_times": ["r²SCAN ground state, with core levels and field gradients, in VASP, 2 runs (162 to 163 atoms): 517 to 652 s each on 16 vCPUs (AMD EPYC, Intel Xeon).", "single points with a core hole in r²SCAN, then LAK, then HSE06, in VASP, 2 runs (163 atoms): 3,250 to 3,283 s each on 16 vCPUs (AMD EPYC, Intel Xeon).", "LAK ground state, with core levels and field gradients, in VASP (163 atoms): 709 s on 16 vCPUs (Intel Xeon).", "HSE06 ground state, with core levels and field gradients, in VASP (163 atoms): 2,349 s on 16 vCPUs (Intel Xeon)."]}